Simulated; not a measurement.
{"formula": "CsYSeS", "space_group": "P-3m1", "property": "spin–orbit splittings at the band edges", "method": {"name": "r²SCAN with spin–orbit coupling", "program": "dft", "known_error": "In our tests on 11 semiconductors with no atom heavier than tellurium, r²SCAN's split-off energies were typically 5% under the measured ones (in Carrier and Wei, arXiv:cond-mat/0403409), while its gaps are usually too narrow, and its spin splittings have had only one test against measurement (Sakano et al., arXiv:1205.3005)."}, "notes": ["The bands, and so the gap, were made self-consistent with spin–orbit coupling, with no atom moved.", "The crystal has an inversion, which with time reversal keeps every level twofold, so no band's spins are split.", "The remaining notes are on the crystal's structure and ground state.", "The gap in r²SCAN+rVV10 is typically 20 to 30% too narrow, by our tests."], "caution": "Some of these results are doubtful; see the notes after them.", "structure": {"cell": {"a": 4.135, "c": 16.308}, "sites": [["Cs", "2d", "1/3", "2/3", 0.2428], ["Y", "1a", 0, 0, 0], ["Y", "1b", 0, 0, 0.5], ["Se", "2d", "1/3", "2/3", 0.5973], ["S", "2d", "1/3", "2/3", 0.9117]], "relaxed_in": "r²SCAN+rVV10", "starting_structure": "a calculated one from the Open Quantum Materials Database"}, "values": {"r²SCAN_gap_without_the_coupling_eV": 2.11, "r²SCAN_gap_with_the_coupling_eV": 1.97, "valence_top_at": "Γ", "conduction_bottom_at": "M", "valence_spin_splitting_meV": 0, "valence_spin_splitting_coefficient_α_eV_Å": 0, "conduction_spin_splitting_meV": 0, "conduction_spin_splitting_coefficient_α_eV_Å": 0}, "ground_state": {"method": "r²SCAN+rVV10", "program": "dft", "energy_above_hull_meV_per_atom": 4, "magnetic_order": "none"}, "notes_on_the_results": {"notes": ["Without the coupling, the valence edge at Γ has three levels within 370 meV. With it, the second pair of levels there lies 194 meV lower than the first, and the third 575 meV lower. The closest fit to one threefold level has a split-off energy of 346 meV. That doesn't count as a value, since levels so far apart may be unrelated, and fit by chance.", "Without the coupling, the conduction edge isn't a threefold level that lies clear of the other bands, so it gets no split-off energy."]}, "run_times": {"this_property": ["r²SCAN single point, 2 runs (8 atoms): 6 s (72 k-points) and 12 s (225 k-points) on 4 vCPUs (Intel Xeon).", "r²SCAN single point with band energies, 2 runs (8 atoms, 72 k-points): 9 s (bands at 11 k-points) and 15 s (bands at 59 k-points) on 4 vCPUs (Intel Xeon).", "r²SCAN+SOC single point with band energies (8 atoms, 72 k-points, with a search for the band edges over many further k-points): 8 s on 16 vCPUs (Intel Xeon).", "Together these used 4.9 vCPU-minutes."]}}